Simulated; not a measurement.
{"series": "Loss of Me from MMe2F2 as a radical, in the gas", "what_changes": "the central atom, M", "about": "These values are gathered from the members' own records, and the series may have further members that aren't given here. A pair of members is compared in the methods that have both. The methods disagree on it if two put it in opposite orders, each by more than any stated margin, and it's otherwise too close to tell if one is within that margin. Signs are counted likewise. A percentage is null where the mean size is within the margin. Agreement between methods doesn't show that they're right.", "quantities": [{"quantity": "the reaction's enthalpy at 298 K, in kJ/mol", "methods_and_checks": ["Single points, in Gaussian bases, on PBE0-D3(BJ) structures, with shared vibrational and spin–orbit terms. CCSD(T) is in a triple-zeta basis, with MP2's correction to quadruple zeta. A member may never have been made. The check that follows covers only the members that are marked as within it. On 36 measured main-group bond enthalpies (nearly all to H, halogens or alkyls, and none of them to Ga or In), ωB97M-V is off by a mean of 10 kJ/mol (3.1%), and passes the marks that were set beforehand."], "members": [{"member": "SiMe2F2", "note": "It's within the check.", "ωB97M-V": 417.3, "PBE0-D3(BJ)": 396.1, "r²SCAN-D4": 380.7, "ωB97M(2)": 415.1, "CCSD(T)": 408.9}, {"member": "GeMe2F2", "note": "It's within the check.", "ωB97M-V": 342.2, "PBE0-D3(BJ)": 335.2, "r²SCAN-D4": 317.1, "ωB97M(2)": 350.6, "CCSD(T)": 351.3}, {"member": "SnMe2F2", "note": "It's within the check.", "ωB97M-V": 290.3, "PBE0-D3(BJ)": 280.5, "r²SCAN-D4": 260.0, "ωB97M(2)": 295.0, "CCSD(T)": 293.3}], "agreement": {"margin": 4.0, "all methods": {"on_each_member's_sign": {"agree": 3, "disagree": 0}, "on_each_pair's_order": {"agree": 3, "disagree": 0}}, "PBE0-D3(BJ) against ωB97M-V": {"on_each_member's_sign": {"agree": 3, "disagree": 0}, "on_each_pair's_order": {"agree": 3, "disagree": 0}, "mean_difference": -12.7, "mean_absolute_difference_as_percent_of_the_mean_size": 3.6, "mean_absolute_difference_in_changes_between_members_as_percent_of_their_mean_size": 11.2}, "r²SCAN-D4 against ωB97M-V": {"on_each_member's_sign": {"agree": 3, "disagree": 0}, "on_each_pair's_order": {"agree": 3, "disagree": 0}, "mean_difference": -30.7, "mean_absolute_difference_as_percent_of_the_mean_size": 8.8, "mean_absolute_difference_in_changes_between_members_as_percent_of_their_mean_size": 9.1}, "ωB97M(2) against ωB97M-V": {"on_each_member's_sign": {"agree": 3, "disagree": 0}, "on_each_pair's_order": {"agree": 3, "disagree": 0}, "mean_difference": 3.63, "mean_absolute_difference_as_percent_of_the_mean_size": 1.5, "mean_absolute_difference_in_changes_between_members_as_percent_of_their_mean_size": 8.3}, "CCSD(T) against ωB97M-V": {"on_each_member's_sign": {"agree": 3, "disagree": 0}, "on_each_pair's_order": {"agree": 3, "disagree": 0}, "mean_difference": 1.23, "mean_absolute_difference_as_percent_of_the_mean_size": 2.0, "mean_absolute_difference_in_changes_between_members_as_percent_of_their_mean_size": 13.8}}}, {"quantity": "the length of the bond that breaks, in Å", "methods_and_checks": ["Relaxed in PBE0-D3(BJ), in the DFT code. On 33 measured gas-phase bond lengths, PBE0-D3(BJ) is off by a mean of 0.009 Å (0.5%), and passes the marks that were set beforehand."], "members": [{"member": "SiMe2F2", "PBE0-D3(BJ)": 1.844}, {"member": "GeMe2F2", "PBE0-D3(BJ)": 1.919}, {"member": "SnMe2F2", "PBE0-D3(BJ)": 2.116}]}]}